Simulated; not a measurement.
{"formula": "RbKNaF4", "space_group": "Cmc2_1", "property": "band gap", "method": {"name": "HSE06, without phonons or spin–orbit coupling", "program": "dft", "known_error": "We have no test on such magnets, and in our tests on 44 magnetic insulators of 3d metals HSE06 missed the measured gap by 0.7 eV on average."}, "notes": ["Coordinates of k are in the reciprocal axes of the conventional cell.", "The remaining notes are on the crystal's structure and ground state.", "r²SCAN can choose the wrong magnetic order, or give one to a crystal that really has none."], "caution": "The crystal's structure or ground state is in some doubt; see the notes after the results.", "values": {"band_gap_eV": 2.16, "gap_type": "indirect", "valence_top_at": "Γ", "conduction_bottom_at": "zone-boundary point k = (0.5, 0.5, 0)", "least_direct_gap_eV": 2.21, "least_direct_gap_at": "zone-boundary point k = (0.5, 0.5, 0)", "sizes_of_the_largest_moments_within_atomic_spheres_μB": {"F": 0.48}}, "structure": {"cell": {"a": 5.564, "b": 14.031, "c": 6.468}, "sites": [["Rb", "4a", 0, 0.0988, 0], ["K", "4a", 0, 0.4111, 0.0002], ["Na", "4a", 0, 0.2518, 0.4689], ["F", "4a", 0, 0.0926, 0.4512], ["F", "4a", 0, 0.4095, 0.403], ["F", "8b", 0.1788, 0.2659, 0.7719]], "relaxed_in": "r²SCAN", "starting_structure": "a calculated one from the Alexandria database"}, "ground_state": {"method": "r²SCAN", "program": "dft", "energy_above_hull_meV_per_atom": 77, "band_gap_eV": 0.72, "magnetic_order": "antiferromagnetic", "kind_of_order_is_decided_in_this_method": false}, "notes_on_the_results": {"notes": ["The remaining notes are on the crystal's structure and ground state.", "The crystal's relaxation moved far from the starting structure.", "The crystal's relaxation began in space group Cmcm with 14 atoms in the primitive cell, and didn't keep that symmetry.", "The magnetic order is undecided, since a start with parallel spins from this structure ends lower.", "Against the structure on which the magnetic orders were first compared, the lowest one's relaxation shifts atoms by up to 0.53 Å.", "Relaxed from the crystal's structure, a start with parallel spins ends as low or lower, so the magnetic order is in doubt."]}, "run_times": {"this_property": ["HSE06 single point with band energies (14 atoms, 36 k-points, bands at 7 k-points, spin-polarised): 44 s on 16 vCPUs (Intel Xeon)."]}}